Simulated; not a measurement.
{"formula": "HoCdRhO4", "space_group": "Imma", "property": "band gap under pressure", "method": {"name": "r²SCAN, from cells of slightly less and more volume with the shape and atoms relaxed, at 0 K", "program": "our DFT code", "known_error": "In our tests of r²SCAN on nine mostly stiff crystals without moments, the gap's dE/d ln V was on average 1.0 eV from the measured one and its dE/dP 7 meV per GPa, though a soft crystal's error per GPa can be many times that; none of those tests used our PAW files with 4f in the core."}, "notes": ["The remaining notes are on the crystal's structure and ground state.", "Ho is calculated as trivalent, with its 4f electrons held in the core, so their moment and levels are left out. Its PAW file is pslibrary's, regenerated with an added f projector that was set by agreement with VASP.", "The gap of an oxide of Zn, Cd, In or tetravalent Sn in r²SCAN is often half the real one."], "caution": "Some of these results are doubtful; see the notes after them.", "structure": {"cell": {"a": 6.459, "b": 6.713, "c": 8.672}, "sites": [["Ho", "4a", 0, 0, 0], ["Cd", "4e", 0, 0.25, 0.6199], ["Rh", "4c", 0.25, 0.25, 0.25], ["O", "8h", 0, 0.0497, 0.2579], ["O", "8i", 0.2223, 0.25, 0.011]], "relaxed_in": "r²SCAN", "starting_structure": "a calculated one from the Alexandria database"}, "values": {"gap_slope_with_pressure_meV_per_GPa": null, "gap_slope_with_log_volume_eV": null, "least_direct_gap_slope_with_log_volume_eV": null, "hydrostatic_bulk_modulus_GPa": 129}, "ground_state": {"method": "r²SCAN", "program": "our DFT code", "energy_above_hull_meV_per_atom": 91, "band_gap_eV": 0.53, "magnetic_order_without_4f_moments": "none"}, "notes_on_the_results": {"notes": ["With 2% less and more volume (steps of 0.02 in ln V), and the shape and atoms relaxed, the pressure changes by +2.54 and −2.61 GPa, which is a bulk modulus of 129 GPa. Each 1% of volume changes a by 0.07%, b by 0.04% and c by 0.88%.", "The r²SCAN gap changes by −27 meV when squeezed and by +36 meV when stretched. Those make no single slope. The squeezed side alone gives a dE/d ln V of 1.34 eV and the stretched side 1.80, and neither counts as a result.", "The least direct gap changes by −27 meV when squeezed and by +36 meV when stretched. Those make no single slope. The squeezed side alone gives a dE/d ln V of 1.34 eV and the stretched side 1.80, and neither counts as a result."]}, "run_times": {"this_property": ["Our DFT code, r²SCAN relaxation in a fixed cell, 8 runs (14 atoms, 192 k-points): from 9 s (1 step) to 43 s (5 steps) on 16 vCPUs, summing to 3.5 min.", "Our DFT code, r²SCAN single point with band energies, 3 runs (14 atoms, 5×5×5 k-mesh, bands at 55 k-points): 16 to 28 s each on 4 vCPUs (AMD EPYC), summing to 69 s.", "Together these used 60 vCPU-minutes."]}}